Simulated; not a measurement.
{"formula": "Cs2CdSn3Se8", "space_group": "P2_12_12_1", "property": "point defect", "of": {"defect": "Cd on Cs's site", "site": ["Cs", "4a", 0.2442, 0.1844, 0.1565]}, "method": {"name": "r²SCAN+rVV10 supercell at one k-point, searched from several starting structures in PBEsol, corrected for its size, and set against HSE06's band edges", "program": "VASP 6.6.1, with our DFT code for the band edges and the permittivity, and pydefect 0.10.1 for the correction"}, "notes": ["Only the nearest neighbours are listed, so longer bonds may be left out.", "The remaining notes are on the crystal's structure and ground state.", "The gap in r²SCAN+rVV10 is typically 20 to 30% too narrow, by our tests."], "caution": "Some of these results are doubtful; see the notes after them.", "values": {"host_band_gap_eV": 2.02, "stable_charges": null, "transition_levels": [{"charges": "+1/0", "above_valence_band_eV": null, "below_conduction_band_eV": null}, {"charges": "0/-1", "above_valence_band_eV": null, "below_conduction_band_eV": null}], "formation_energy_with_fermi_level_at_valence_band_top_eV": {"+1": 0.32, "0": null, "-1": 3.72}, "formation_energy_with_fermi_level_in_mid_gap_eV": null, "growth_for_these_energies": {"favours_the_defect": "most", "chemical_potentials_from_elements_at_0_K_eV": {"Cd": -1.08, "Cs": -2.62}, "in_equilibrium_with": ["solid CdSe from the Materials Project", "solid SnSe₂ from the Materials Project", "solid SnSe from the Materials Project"]}, "opposite_growth": {"chemical_potentials_from_elements_at_0_K_eV": {"Cd": -1.56, "Cs": -2.63}, "in_equilibrium_with": ["solid Cs₂Sn₂Se₅ (structure by analogy)", "solid CsSnSe₃ from the Materials Project"], "adds_to_formation_energy_eV": 0.47}, "unpaired_electrons": {"+1": 0, "0": 1, "-1": 0}}, "structure": {"cell": {"a": 7.962, "b": 12.67, "c": 18.559}, "sites": [["Cs", "4a", 0.2442, 0.1844, 0.1565], ["Cs", "4a", 0.249, 0.8787, 0.0499], ["Cd", "4a", 0.0169, 0.9978, 0.3461], ["Sn", "4a", 0.0077, 0.479, 0.6535], ["Sn", "4a", 0.2341, 0.4258, 0.9847], ["Sn", "4a", 0.2393, 0.4433, 0.3231], ["Se", "4a", 0.0088, 0.1163, 0.9499], ["Se", "4a", 0.0151, 0.107, 0.7376], ["Se", "4a", 0.0253, 0.8751, 0.2298], ["Se", "4a", 0.0337, 0.8682, 0.4587], ["Se", "4a", 0.2358, 0.6323, 0.1588], ["Se", "4a", 0.2352, 0.6239, 0.9542], ["Se", "4a", 0.2411, 0.8596, 0.8506], ["Se", "4a", 0.2411, 0.6418, 0.3546]], "relaxed_in": "r²SCAN+rVV10", "starting_structure": "a measured one from the Crystallography Open Database"}, "ground_state": {"method": "r²SCAN+rVV10", "program": "our DFT code", "energy_above_hull_meV_per_atom": 0, "magnetic_order": "none"}, "notes_on_the_results": {"notes": ["Charges from +1 to −1 were calculated, in a supercell of 112 atoms whose images lie 15.0 Å apart. There, at one mean-value k-point, away from Γ, VASP relaxed 13 defect structures with PBEsol, and then, with r²SCAN+rVV10, the best at each charge that the defect held. A relaxation stops, often at its first step in the second functional, once it is predicted to gain under 4 meV more in the first or 8 meV in the second, and that gain is counted. One that runs out of steps may have up to 50 meV left. The size correction (after Kumagai and Oba) uses a static permittivity taken as 7.8 to 11.7 by axis. In our DFT code's perturbation theory with r²SCAN a polar vibration is too near zero in frequency to fix the permittivity, and that vibration is taken as real and very soft. Of two sites it is on the one that is lowest at a charge of +1, by 0.48 eV in PBEsol. Its other charges were started only there, and on another site its levels may differ.", "Aligned by the mean electrostatic potential, HSE06's valence-band top lies 0.27 eV below r²SCAN+rVV10's, and its conduction-band bottom 0.23 eV above r²SCAN+rVV10's, whose gap is 1.52 eV with the supercell's settings. These values leave out spin–orbit coupling, which narrows the ground state's gap by 0.08 eV. Unless it is said below, a deep level stays put while those edges move, so its depth changes by that edge's shift.", "The charges' crossing (+1/−1) lies 1.70 eV above the valence-band top.", "At a charge of +1, it has 5 Se at 2.69 to 4.01 Å and 1 Sn at 4.42 Å, where Cs had 10 Se at 3.65 to 4.42 Å, 1 Cs at 4.35 Å and 1 Sn at 4.42 Å (of which 1 Cs is now 5.32 Å away and 5 Se are now 4.50 to 5.30 Å away), and lies 1.3 Å off the site, and one Se atom has moved 1.3 Å towards the defect's site. At a charge of −1, it has 4 Se at 2.64 to 2.82 Å and 1 Sn at 4.44 Å, where Cs had 10 Se at 3.65 to 4.42 Å, 1 Cs at 4.35 Å and 1 Sn at 4.42 Å (of which 1 Cs is now 5.63 Å away and 6 Se are now 4.42 to 5.59 Å away), and lies 1.6 Å off the site, and 2 Se atoms have moved 1.1 to 1.4 Å off their sites. At a charge of 0 the defect has the localised electron. 29% of its orbital is on one Sn, with 53% in all on four Se nearby. The Sn's 4 bonds to Se, of 2.52 to 2.59 Å, lengthen by between 0.12 and 0.28 Å. The Sn moves 0.33 Å relative to those neighbours.", "The following capture's numbers are only for information, and aren't settled, since the energy of one of its two charges isn't. At a charge of 0 the defect can capture a hole from the valence-band top, which frees 1.56 eV. The atoms then move, by 9.7 amu^½ Å in mass-weighted distance, and give 0.62 eV to phonons, so the emission peaks at 0.94 eV. Of that relaxation, 0.08 eV is the correction for the cell's size, mostly for the ions' polarisation beyond it. The motion and its forces are only those within the cell. By the forces that set off that motion, the phonons' mean energy is 14 meV, and so the Huang–Rhys factor is 43. That makes the band 0.22 eV wide at half its height in the cold, and 0.43 eV at 300 K. The two states' parabolas cross 0.36 eV up, which is the classical barrier to capture without light. Any error in HSE06's gap passes into these energies.", "At a charge of 0 the electron is loosely trapped. In our tests such ones came out up to 1.1 eV deeper than in HSE06, so that charge's energy and levels aren't settled. That charge may be the lowest in mid-gap, so the energy there isn't settled.", "These numbers aren't settled, and are only for information. The charges that came out stable are +1, 0 and −1. With the Fermi level at the valence-band top, the formation energy came out at 1.88 eV at a charge of 0. A localised carrier's energy is from an orbital of the distorted cell without it, and moves with its band edge from r²SCAN to HSE06. Counted from the valence-band top, the runs put the level (+1/0) at 1.56 eV and the level (0/−1) at 1.83 eV. In mid-gap the formation energy came out at 1.33 eV."], "on_the_method": {"known_error": "This sort of defect wasn't checked systematically, but donors' levels deeper than 0.1 eV were 0.4 eV from measured ones on average, and anion vacancies' 0.6 eV; formation energies were 0.5 eV off for Schottky and Frenkel pairs, nearly all in halides, and a like calculation of neutral oxygen vacancies was 0.8 eV off."}}, "run_times": {"this_property": ["Our DFT code, r²SCAN single point, 2 runs (56 atoms): 22 s (6 k-points) and 2.6 min (24 k-points) on 16 vCPUs.", "Our DFT code, r²SCAN single point with band energies, 3 runs (56 atoms, 6 k-points): from 2.4 min (bands at 27 k-points) to 6.4 min (bands at 14 k-points) on 16 vCPUs (Intel Xeon), summing to 13 min.", "Our DFT code, HSE06 single point with band energies (56 atoms, 4 k-points, bands at 1 k-point): 24 min on 32 vCPUs (Intel Xeon).", "Our DFT code, r²SCAN single point with band energies (56 atoms, 18 k-points, bands at 4 k-points): 55 s on 16 vCPUs (AMD EPYC).", "Our DFT code, r²SCAN DFPT Γ-point phonons, permittivity and Born charges with their ground state (56 atoms, 12 k-points, 24-point k-mesh for the density and further k-points of its own for the field's response): 31 min on 16 vCPUs (AMD EPYC).", "pydefect, finite-size charge corrections, 20 runs: 2 to 7 s each on 4 vCPUs, summing to 63 s.", "Its runs, timed or not, include those on the perfect crystal, and any on an element, but not those behind its hull of competing phases."]}}